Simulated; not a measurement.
{"material": "amorphous SiO₂/largely crystalline HfO₂ with an oxide layer of 50% Dy and 50% Nb", "family": "dipole layers between amorphous silica and largely crystalline hafnia", "design": {"dopant": "Dy", "codopant": "Nb", "share": 50}, "added_cations_1e14_per_cm2": {"Dy": 3.63, "Nb": 3.63}, "method": "Learned potentials made this structure. NEP89 quenched the two films, and PET-MAD relaxed them, and then, with every mass set to 25 u, melted the middle of the stack at 5000 K, held it at 3200 K for 4.5 ps, cooled it to 1400 K in 9 ps and then to 100 K, and relaxed it. r²SCAN in our DFT code at 500 eV (PAW, Γ point, dipole correction) then relaxed it for up to 12 steps, towards 0.12 eV/Å. Atoms tagged 0 stayed where the potentials put them, and those tagged 2 moved as one body. The undoped stacks' and crystalline oxides' values were calculated beforehand in our DFT code, with the same PAW files. A threshold shift is the vacuum step of a blank, which is the same stack with a layer of HfO₂, less this stack's. The learned potential is poor for open 4f shells, so it melted Y in place of Dy, and only the DFT relaxation tells the two apart. There Dy is trivalent, with its 4f electrons held in the core, so their levels are left out of the gap.", "check_against_measurements": "This method missed its check: for six elements, differences between mean shifts were 0.32 V off, where 0.25 was allowed and predicting no change gives 0.44. That supports a large change's direction, and not its size. The other quantities are unchecked. Measured with Dy alone, in other stacks: about −0.25 V from a 1 nm cap, of which an unknown share reached the interface (Van Elshocht et al., Journal of Vacuum Science and Technology B 27, 209, 2009). No measured shift was compared for Nb.", "limits": "There is no silicon channel, gate metal or fixed charge, and the layer was put at the interface by hand. The potentials have no explicit long-range electrostatics. PET-MAD's energies favour large dipoles more than r²SCAN's do, so it probably exaggerates differences between layers. The slab's free faces can set its gap. The melt's height is fixed by an assumed volume for each oxide, which the added thickness mostly repeats.", "note": "This is one small glass. Its step scatters from glass to glass by 0.6 to 1.2 V, depending on the layer, so only the mean of many is a prediction. A state's shares are as our DFT code divides it among the atoms, and another division would give other shares.", "caution": "Some of these results are doubtful; see the notes after them.", "zero_of_the_shifts": "The blank only adds HfO₂ to HfO₂, which should shift nothing, yet its vacuum step lies 0.26 ± 0.05 V from that of the stack with no layer, for an unknown cause. So the zero of these shifts is unsure by about that much, and those from the blank were mostly more negative than the measured ones.", "threshold_shift_of_all_cells_V": {"mean": -0.308, "standard_error": 0.074, "cells": 126, "mean_from_the_stack_with_no_layer": -0.041}, "r2SCAN": {"vacuum_step_hafnia_less_silica_eV": 0.146, "slab_gap_eV": 3.019, "highest_filled_state_shares": {"O": 0.95, "Si": 0.0, "Hf": 0.05, "Nb": 0.0, "Dy": 0.0}, "lowest_empty_state_shares": {"O": 0.34, "Si": 0.01, "Hf": 0.04, "Nb": 0.61, "Dy": 0.0}, "threshold_shift_V": -1.115, "largest_force_left_eV_per_angstrom": 0.063, "dopants": {"Dy": {"effective_coordination_number": 5.62, "oxygen_bond_angstrom": 2.283, "share_of_its_oxygens_on_Si": 0.38, "share_of_its_oxygens_on_Hf": 0.48}, "Nb": {"effective_coordination_number": 4.44, "oxygen_bond_angstrom": 1.914, "share_of_its_oxygens_on_Si": 0.2, "share_of_its_oxygens_on_Hf": 0.6}}, "Si_O_Si_bridges": 42, "oxygens_on_one_Si": 11, "O_O_bonds": 0}, "structure_from_the_learned_potentials": {"cell_angstrom": [10.5, 10.5, 30.0], "elements": "O O O Si O O Si O O Si Si Si O O Si Si O Si O Si O Si Si Si O O Si O Si O O O Si Si O O Si O O Si O O Si O O O O O O O O O O Si O Si Si O O Si O O O O O O O O Si O O O O Hf Hf O O O O O O O O Hf Hf O O Hf O O O Hf O O O O Hf Hf O O O O Hf O Hf O O O Hf O Hf Hf O O O O O Hf Hf Hf O O O Hf Hf O O Hf O Hf O O O Hf O Hf O O O O Hf O Hf O Nb O O O Nb Dy O O O O Nb O Nb Dy Dy O O O Dy O O O O O", "tags": "011011110011110001000010000011011101011110111101000011001110011110001010212112212221211212111111112222111222212212111221122122111222221121122211111111111111111111111111", "positions_angstrom": [[9.99, 1.163, 5.577], [6.832, 1.218, 11.049], [2.345, 0.437, 11.856], [6.334, 0.602, 7.367], [10.284, 8.123, 9.491], [7.594, 5.751, 13.076], [7.841, 6.163, 14.657], [0.514, 9.242, 11.609], [8.33, 4.993, 8.07], [7.31, 4.896, 9.334], [0.104, 1.608, 9.41], [3.616, 7.681, 9.523], [8.405, 9.466, 10.759], [0.806, 2.737, 10.317], [10.016, 8.405, 7.958], [2.273, 7.023, 7.187], [2.165, 5.665, 6.289], [7.57, 6.771, 11.826], [5.89, 4.426, 8.654], [10.462, 2.546, 6.367], [2.137, 4.033, 8.359], [7.879, 7.685, 6.144], [3.991, 3.79, 12.106], [8.198, 4.75, 6.453], [9.816, 9.944, 7.457], [5.176, 10.099, 6.815], [4.969, 8.501, 7.037], [7.59, 0.715, 6.349], [7.022, 2.776, 11.577], [7.258, 6.21, 10.325], [8.616, 7.689, 7.582], [5.504, 3.369, 11.793], [0.252, 5.77, 11.834], [9.734, 8.578, 10.911], [2.608, 6.528, 8.712], [7.686, 3.69, 10.372], [9.007, 10.452, 6.132], [3.328, 2.75, 13.161], [3.055, 3.957, 10.789], [7.804, 0.357, 10.1], [10.236, 4.696, 12.842], [3.49, 7.952, 6.593], [3.214, 6.608, 12.373], [9.401, 7.075, 11.659], [9.12, 1.254, 9.885], [4.291, 8.268, 15.876], [8.546, 9.016, 5.38], [1.567, 6.59, 12.39], [6.987, 0.029, 8.732], [0.841, 7.789, 7.237], [8.214, 6.169, 5.61], [1.482, 3.083, 6.006], [3.932, 6.986, 10.96], [2.996, 7.715, 15.14], [6.249, 7.796, 6.299], [5.566, 3.624, 7.255], [1.692, 4.028, 9.91], [6.763, 8.041, 12.288], [1.047, 0.298, 9.518], [2.477, 4.132, 6.774], [10.492, 2.224, 7.949], [7.931, 2.73, 12.881], [4.309, 0.003, 13.521], [2.74, 8.982, 9.966], [3.896, 5.231, 12.851], [5.664, 2.043, 7.567], [4.088, 3.887, 6.626], [4.992, 8.235, 8.626], [1.718, 9.984, 10.743], [6.736, 4.058, 6.206], [0.707, 5.279, 10.356], [9.41, 3.754, 6.023], [3.555, 0.43, 22.606], [8.983, 0.691, 20.363], [2.142, 5.687, 23.091], [0.172, 6.706, 17.334], [9.476, 9.289, 19.862], [8.763, 2.188, 24.57], [8.765, 9.184, 24.571], [0.014, 4.37, 20.206], [1.027, 0.437, 22.805], [6.278, 3.938, 22.806], [0.706, 9.188, 24.617], [1.073, 5.887, 19.354], [10.059, 0.436, 24.198], [8.256, 2.196, 16.188], [9.209, 9.984, 16.851], [2.144, 9.187, 23.091], [5.399, 5.259, 17.061], [8.764, 5.688, 24.573], [5.276, 1.984, 20.579], [8.542, 3.928, 20.327], [9.984, 6.975, 19.749], [5.171, 8.26, 19.554], [7.648, 5.708, 20.955], [7.62, 4.199, 18.582], [5.792, 10.257, 19.537], [8.198, 7.57, 20.464], [8.807, 7.431, 22.613], [3.513, 9.185, 24.564], [8.807, 0.432, 22.614], [0.705, 2.188, 24.618], [9.702, 8.434, 18.106], [2.487, 8.802, 20.782], [3.4, 4.848, 17.252], [6.279, 0.439, 22.805], [3.554, 3.934, 22.607], [1.026, 3.937, 22.803], [4.807, 7.437, 24.192], [9.504, 2.327, 19.213], [7.395, 9.188, 23.098], [2.142, 2.188, 23.09], [4.815, 5.252, 20.544], [5.953, 2.187, 24.619], [3.023, 0.573, 15.648], [1.72, 1.426, 17.852], [1.541, 4.327, 18.132], [4.806, 0.436, 24.191], [10.059, 3.936, 24.197], [3.776, 1.67, 17.172], [0.603, 0.79, 20.243], [1.028, 7.436, 22.804], [6.28, 7.438, 22.807], [0.959, 2.691, 19.313], [4.807, 3.937, 24.192], [5.954, 5.687, 24.62], [7.808, 7.649, 18.432], [6.858, 3.752, 16.918], [2.585, 6.17, 15.636], [7.394, 2.188, 23.097], [3.512, 2.185, 24.561], [3.514, 5.688, 24.562], [0.707, 5.686, 24.617], [10.059, 7.436, 24.196], [2.403, 2.595, 20.795], [3.831, 7.042, 20.488], [3.556, 7.433, 22.606], [2.184, 5.838, 20.988], [6.014, 9.795, 17.553], [8.804, 3.935, 22.614], [7.394, 5.688, 23.099], [5.953, 9.189, 24.619], [2.041, 10.173, 19.468], [7.886, 4.716, 15.4], [2.802, 1.032, 13.644], [3.893, 0.337, 18.908], [7.547, 0.582, 18.901], [7.0, 10.308, 15.141], [4.202, 3.412, 20.583], [5.724, 8.905, 14.027], [9.365, 6.844, 14.767], [3.912, 3.356, 18.663], [1.132, 9.2, 18.01], [3.413, 3.285, 16.11], [0.495, 6.276, 15.571], [0.294, 4.528, 15.529], [7.458, 0.509, 16.74], [0.926, 0.048, 16.146], [5.812, 7.552, 17.4], [3.574, 7.682, 13.554], [7.196, 9.333, 20.961], [3.022, 6.526, 18.626], [9.472, 3.112, 14.248], [1.512, 8.38, 15.214], [7.797, 2.227, 21.067], [6.801, 7.226, 15.266], [5.837, 1.955, 17.015], [0.856, 1.272, 14.293]]}, "structure_after_r2SCAN": {"cell_angstrom": [10.5, 10.5, 30.0], "elements": "O O O Si O O Si O O Si Si Si O O Si Si O Si O Si O Si Si Si O O Si O Si O O O Si Si O O Si O O Si O O Si O O O O O O O O O O Si O Si Si O O Si O O O O O O O O Si O O O O Hf Hf O O O O O O O O Hf Hf O O Hf O O O Hf O O O O Hf Hf O O O O Hf O Hf O O O Hf O Hf Hf O O O O O Hf Hf Hf O O O Hf Hf O O Hf O Hf O O O Hf O Hf O O O O Hf O Hf O Nb O O O Nb Dy O O O O Nb O Nb Dy Dy O O O Dy O O O O O", "tags": "011011110011110001000010000011011101011110111101000011001110011110001010212112212221211212111111112222111222212212111221122122111222221121122211111111111111111111111111", "positions_angstrom": [[9.99, 1.163, 5.577], [6.856, 1.252, 11.021], [2.475, 0.403, 11.788], [6.334, 0.602, 7.367], [10.307, 8.153, 9.484], [7.697, 5.717, 12.962], [8.052, 6.118, 14.525], [0.544, 9.28, 11.596], [8.33, 4.993, 8.07], [7.31, 4.896, 9.334], [0.128, 1.635, 9.42], [3.625, 7.68, 9.496], [8.437, 9.488, 10.742], [0.832, 2.769, 10.323], [10.016, 8.405, 7.958], [2.273, 7.023, 7.187], [2.165, 5.665, 6.289], [7.63, 6.771, 11.763], [5.89, 4.426, 8.654], [10.462, 2.546, 6.367], [2.137, 4.033, 8.359], [7.879, 7.685, 6.144], [4.092, 3.838, 12.042], [8.198, 4.75, 6.453], [9.816, 9.944, 7.457], [5.176, 10.099, 6.815], [4.969, 8.501, 7.037], [7.59, 0.715, 6.349], [7.109, 2.796, 11.56], [7.283, 6.231, 10.269], [8.616, 7.689, 7.582], [5.61, 3.442, 11.745], [0.328, 5.811, 11.801], [9.768, 8.61, 10.908], [2.608, 6.528, 8.712], [7.754, 3.7, 10.336], [9.007, 10.452, 6.132], [3.425, 2.778, 13.046], [3.131, 4.003, 10.737], [7.822, 0.373, 10.092], [10.348, 4.715, 12.794], [3.49, 7.952, 6.593], [3.314, 6.64, 12.322], [9.465, 7.09, 11.615], [9.146, 1.264, 9.88], [4.498, 8.199, 15.769], [8.546, 9.016, 5.38], [1.66, 6.612, 12.36], [6.987, 0.029, 8.732], [0.841, 7.789, 7.237], [8.214, 6.169, 5.61], [1.482, 3.083, 6.006], [4.004, 6.987, 10.898], [3.178, 7.698, 15.041], [6.249, 7.796, 6.299], [5.566, 3.624, 7.255], [1.737, 4.051, 9.914], [6.841, 8.045, 12.22], [1.076, 0.332, 9.509], [2.477, 4.132, 6.774], [10.492, 2.224, 7.949], [8.06, 2.719, 12.822], [4.57, 0.09, 13.331], [2.722, 8.96, 9.912], [4.003, 5.27, 12.796], [5.664, 2.043, 7.567], [4.088, 3.887, 6.626], [4.992, 8.235, 8.626], [1.756, 9.991, 10.713], [6.736, 4.058, 6.206], [0.77, 5.321, 10.321], [9.41, 3.754, 6.023], [3.871, 0.336, 22.333], [9.279, 0.594, 20.119], [2.458, 5.593, 22.818], [0.454, 6.585, 17.102], [9.732, 9.212, 19.563], [9.079, 2.094, 24.297], [9.081, 9.09, 24.298], [0.291, 4.304, 19.931], [1.343, 0.343, 22.532], [6.594, 3.844, 22.533], [1.021, 9.094, 24.344], [1.369, 5.799, 19.092], [10.375, 0.342, 23.925], [8.548, 2.138, 15.984], [9.49, 9.904, 16.618], [2.459, 9.093, 22.818], [5.648, 5.151, 16.794], [9.08, 5.594, 24.3], [5.566, 1.957, 20.314], [8.827, 3.828, 20.075], [10.328, 6.939, 19.52], [5.501, 8.146, 19.318], [7.97, 5.617, 20.687], [7.866, 4.098, 18.346], [6.111, 10.136, 19.261], [8.517, 7.476, 20.206], [9.122, 7.337, 22.34], [3.829, 9.091, 24.291], [9.123, 0.338, 22.341], [1.021, 2.094, 24.345], [10.003, 8.332, 17.845], [2.798, 8.716, 20.511], [3.659, 4.751, 16.979], [6.595, 0.345, 22.532], [3.87, 3.84, 22.334], [1.342, 3.843, 22.53], [5.123, 7.343, 23.919], [9.789, 2.237, 18.958], [7.711, 9.094, 22.825], [2.457, 2.094, 22.817], [5.127, 5.186, 20.257], [6.269, 2.093, 24.346], [3.264, 0.464, 15.459], [2.023, 1.337, 17.643], [1.833, 4.231, 17.881], [5.122, 0.342, 23.918], [10.375, 3.842, 23.924], [4.055, 1.601, 16.963], [0.882, 0.708, 20.008], [1.344, 7.342, 22.531], [6.596, 7.344, 22.534], [1.232, 2.618, 19.082], [5.123, 3.843, 23.918], [6.269, 5.592, 24.346], [8.124, 7.51, 18.172], [7.098, 3.656, 16.697], [2.792, 6.114, 15.409], [7.709, 2.094, 22.824], [3.828, 2.091, 24.288], [3.83, 5.594, 24.289], [1.022, 5.592, 24.344], [10.375, 7.342, 23.924], [2.701, 2.493, 20.521], [4.121, 6.963, 20.226], [3.872, 7.339, 22.333], [2.499, 5.729, 20.711], [6.355, 9.65, 17.285], [9.12, 3.841, 22.341], [7.71, 5.594, 22.826], [6.269, 9.095, 24.346], [2.347, 10.12, 19.24], [8.135, 4.669, 15.246], [3.02, 1.034, 13.535], [4.217, 0.221, 18.645], [7.829, 0.515, 18.637], [7.315, 10.286, 14.878], [4.488, 3.363, 20.329], [5.885, 8.928, 13.972], [9.569, 6.799, 14.596], [4.2, 3.273, 18.384], [1.42, 9.131, 17.814], [3.69, 3.178, 15.837], [0.71, 6.149, 15.336], [0.53, 4.405, 15.376], [7.754, 0.428, 16.514], [1.16, -0.005, 15.98], [6.092, 7.392, 17.225], [3.712, 7.746, 13.441], [7.508, 9.259, 20.682], [3.325, 6.444, 18.353], [9.713, 2.984, 14.139], [1.704, 8.36, 15.106], [8.085, 2.128, 20.796], [7.025, 7.194, 15.128], [6.114, 1.832, 16.766], [1.059, 1.277, 14.172]]}, "notes_on_the_results": {"known_limit": "Where our DFT code holds a lanthanide's 4f shell in the core, it uses pslibrary's PAW files with an added f projector. That projector was set by agreement with VASP, so a repeat in VASP isn't wholly independent. "}, "run_times": ["melt and quench of 2 cells with the learned potential PET-MAD, 64 runs (168 atoms): 1,987 to 5,715 s each on 4 vCPUs (AMD EPYC, Intel Xeon).", "r²SCAN relaxation in our DFT code, 127 runs (168 atoms): 121 to 622 s each on 16 vCPUs (AMD EPYC, Intel Xeon).", "HSE06 single point in our DFT code, 4 runs (168 atoms): 424 to 1,151 s each on 16 vCPUs (AMD EPYC, Intel Xeon)."]}